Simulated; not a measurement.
{"formula": "Ni3AlGe", "space_group": "P-1", "property": "plasma frequency and Fermi velocity", "method": {"name": "r²SCAN", "program": "The DFT code and BoltzTraP2 26.3.1", "known_error": "In our tests on 28 metals, its plasma frequencies missed the measured ones by 13% in the median and were mostly too high, most of all in the magnets Fe and FeSn, at 1.7 and 2.6 times the measured."}, "notes": ["BoltzTraP2 interpolated the bands from 2522 irreducible k-points. The sums over the Fermi surface are at 300 K, without spin–orbit coupling. The plasma frequency is Drude's, unscreened. All electrons are taken to have one mean free path λ, which isn't calculated. Correlations that make electrons heavier are left out."], "values": {"plasma_frequency_eV": 3.71, "rms_fermi_velocity_1e5_m_per_s": 4.43, "resistivity_times_mean_free_path_1e-16_ohm_m2": 17.1, "lowest_plasma_frequency_eV": 2.85, "highest_plasma_frequency_eV": 4.3, "resistivity_times_mean_free_path_along_best_axis_1e-16_ohm_m2": 13.7, "resistivity_times_mean_free_path_along_worst_axis_1e-16_ohm_m2": 24.2}, "structure": {"cell": {"a": 4.65, "b": 4.679, "c": 6.465, "alpha": 72.58, "beta": 71.58, "gamma": 62.83}, "sites": [["Ni", "2i", 0.0362, 0.2521, 0.4513], ["Ni", "2i", 0.2368, 0.2199, 0.0384], ["Ni", "2i", 0.3449, 0.7541, 0.7681], ["Al", "2i", 0.4686, 0.2298, 0.6331], ["Ge", "2i", 0.1529, 0.7024, 0.1647]], "relaxed_in": "r²SCAN", "starting_structure": "a calculated one from the Alexandria database"}, "ground_state": {"method": "r²SCAN", "program": "dft", "energy_above_hull_meV_per_atom": 83, "magnetic_order": "none"}, "notes_on_the_results": {"notes": ["The plasma frequency is 4.30 eV at 8° from [01−1], 3.83 at 22° from [1−10] and 2.85 at 9° from [110], with a root mean square of 3.71. On their own k-mesh, these sums have 0.31 states per eV and atom at the Fermi level.", "The resistivity times λ is 13.7 × 10⁻¹⁶ Ω m² at 18° from the normal to the ab plane, 16.2 at 18° from [1−10] and 24.2 at 7° from [110], with a harmonic mean of 17.1."]}, "run_times": {"this_property": ["r²SCAN single point with band energies, 7 runs (10 atoms, 420 k-points): from 14 s (bands at 331 k-points) to 32 s (bands at 841 k-points) on 16 vCPUs, summing to 2.2 min.", "BoltzTraP2, band interpolation and Boltzmann transport, 3 runs (10 atoms, 5 bands): from 5 s (331 irreducible k-points) to 31 s (2,522 irreducible k-points) on 4 vCPUs (AMD EPYC), summing to 42 s.", "Together these used 38 vCPU-minutes."]}}